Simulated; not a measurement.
{"formula": "PbO2", "space_group": "Pbcn", "property": "point defect", "of": {"defect": "Mn on Pb's site"}, "method": {"name": "HSE06 supercell at one k-point, with the atoms held where r²SCAN left them after a search in PBEsol, and corrected for its size", "program": "VASP 6.6.1, with our DFT code for the band gap and the permittivities, and pydefect 0.10.1 for the correction", "known_error": "Twelve levels of V to Ni in five semiconductors, none an oxide or halide, lay 0.2 eV too near the valence band on average and up to 0.75; those tests had no host whose gap r²SCAN closes."}, "notes": ["Charges from +4 to −1 were calculated, in a supercell of 48 atoms whose images lie 9.5 Å apart. There, at one mean-value k-point, away from Γ, VASP relaxed 31 defect structures with PBEsol, and then, with r²SCAN, the best at each charge that the defect held. A relaxation stops, often at its first step in the second functional, once it is predicted to gain under 4 meV more in the first or 8 meV in the second, and that gain is counted. One that runs out of steps may have up to 50 meV left. The size correction (after Kumagai and Oba) uses a static permittivity of 18 to 23 by axis, from our DFT code's perturbation theory with r²SCAN. That functional gives this crystal next to no gap, so the permittivity is a rough one, from a coarse k-mesh that avoids the points of high symmetry, and with the response to a field in HSE06.", "VASP then ran HSE06 on one of the defect's structures and on the perfect cell, with the atoms held. Those are the states that were stable in r²SCAN or might become so, with any other spin that lay lowest in PBEsol but that neither of the two could hold, and the hybrid hasn't tested any other charge. The valence-band top is the perfect cell's highest level, moved by r²SCAN's step from its k-point to the true top, and the gap of 0.2 eV is HSE06's by our DFT code.", "Where Mn has a partly filled d or f shell, its levels are less sure, since its structures and spins come from semilocal functionals, and a hybrid too can misplace such a shell.", "Only the nearest neighbours are listed, so longer bonds may be left out.", "The values leave out spin–orbit coupling."], "caution": "Some of these results are doubtful; see the notes after them.", "structure": {"cell": {"a": 5.044, "b": 5.949, "c": 5.479}, "sites": [["Pb", "4c", 0, 0.179, 0.25], ["O", "8d", 0.2325, 0.0958, 0.5722]], "relaxed_in": "r²SCAN", "starting_structure": "a measured one from the Crystallography Open Database"}, "values": {"host_band_gap_eV": 0.2, "stable_charges": null, "transition_levels": [{"charges": "+1/0", "above_valence_band_eV": null, "below_conduction_band_eV": null}]}, "ground_state": {"method": "r²SCAN", "program": "our DFT code", "energy_above_hull_meV_per_atom": 0, "magnetic_order": "none"}, "notes_on_the_results": {"notes": ["As the Fermi level rises through the gap, the defect's charge seems to go from +1 to 0. (+1/0) isn't settled: at a charge of +1, a further electron may well be held like the one before it, but this method can't show by how much. It isn't known whether the defect can turn negative.", "Counting from the valence-band top, the study from r²SCAN's energies, in the same gap, has (+1/0) not settled. Not all of that study's levels are settled.", "At a charge of +4, with one unpaired electron and 38% of the atoms' spin on one Mn, it has 6 O at 1.64 to 2.06 Å, where Pb had 6 O at 2.14 to 2.24 Å.", "At a charge of +4, HSE06 leaves a force of 1.5 eV/Å, net of any in the perfect cell, on an atom of a localised state that misses being stable by 0.14 eV, so that state might gain up to some tenths of an eV by relaxing.", "In r²SCAN the crystal's bands meet or nearly do, so its step to the valence-band top is rough.", "Another form of this crystal is 2 meV per atom lower, so this one may be unstable to a distortion that this supercell can't hold.", "The remaining notes are on the crystal's structure and ground state.", "The ground state's bands, in r²SCAN, touch or overlap only slightly, and that functional can close a real gap."]}, "run_times": {"this_property": ["Our DFT code, r²SCAN single point (12 atoms, 54 k-points): 4 s on 4 vCPUs (AMD EPYC 9R45).", "Our DFT code, HSE06 single point with band energies, 3 runs (12 atoms, 108 k-points, bands at 4 k-points): 75 to 94 s each on 16 vCPUs (AMD EPYC), summing to 4.3 min.", "Our DFT code, r²SCAN single point with band energies (12 atoms, 108 k-points, bands at 4 k-points): 5 s on 4 vCPUs (AMD EPYC 9R45).", "Our DFT code, r²SCAN DFPT permittivity and Born charges with their ground state, stopped by an error (12 atoms, 54 k-points): 2.1 min on 16 vCPUs (AMD EPYC).", "Our DFT code, HSE06 DFPT permittivity and Born charges with their ground state (12 atoms, 54 k-points): 6.7 min on 16 vCPUs (Intel Xeon 6975P-C).", "Our DFT code, r²SCAN DFPT Γ-point phonons with their ground state (12 atoms, 54 k-points): 12 min on 16 vCPUs (Intel Xeon).", "pydefect, finite-size charge corrections, 36 runs: 2 to 3 s each on 4 vCPUs (AMD EPYC), summing to 87 s.", "Its runs, timed or not, include those on the perfect crystal, and the semilocal search for the defect's structures."]}}